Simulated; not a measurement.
{"formula": "Mn3VO6", "space_group": "Cmc2_1", "property": "electric field gradients and quadrupole couplings", "method": {"name": "r²SCAN+U (U = 1.7 eV on Mn and 1 eV on V)", "program": "dft", "known_error": "In our tests on 74 crystals, none a known magnet or with a U, 83 quadrupole couplings lay typically 10% from the measured ones, but small ones can be far off, and in four salts with nearly degenerate d orbitals Fe's Mössbauer splittings were mostly 1.6 to 3 times too large."}, "notes": ["The gradients are for atoms at rest. Vzz is the tensor's principal value of largest size. A coupling is the size of eQVzz/h, for the isotope's tabulated quadrupole moment Q (Stone, IAEA, INDC(NDS)-0833, 2021). A site's number counts its element's sites in the structure's order.", "The gradients are those of the magnetic state, whose order, uneven filling of the orbitals or slight distortion can give a site a gradient or an asymmetry that the structure's symmetry forbids. Where it makes a site's atoms differ, the largest is given. An NQR line leaves out the hyperfine field of that order, which would split it.", "The remaining notes are on the crystal's structure and ground state.", "In our tests on oxides, the gap in r²SCAN with a U missed measured ones by 0.5 eV on average, and was about as often too wide as too narrow.", "r²SCAN+U can choose the wrong magnetic order, or give one to a crystal that really has none."], "caution": "The crystal's structure or ground state is in some doubt; see the notes after the results.", "values": {"sites": {"Mn1": {"Vzz_1e21_V_per_m2": 2.9, "asymmetry": 0.58, "isotope": "55Mn", "quadrupole_coupling_size_MHz": 23.1, "highest_NQR_line_MHz": 6.56}, "Mn2": {"Vzz_1e21_V_per_m2": 3.43, "asymmetry": 0.6, "isotope": "55Mn", "quadrupole_coupling_size_MHz": 27.4, "highest_NQR_line_MHz": 7.74}, "V": {"Vzz_1e21_V_per_m2": 2.53, "asymmetry": 0.68, "Vzz_axis": "at 56° to its shortest bond (to O)", "isotope": "51V", "quadrupole_coupling_size_MHz": 3.18, "highest_NQR_line_MHz": 0.648}, "O1": {"Vzz_1e21_V_per_m2": 1.58, "asymmetry": 0.48, "isotope": "17O", "quadrupole_coupling_size_MHz": 0.979, "highest_NQR_line_MHz": 0.282}, "O2": {"Vzz_1e21_V_per_m2": -3.18, "asymmetry": 0.32, "isotope": "17O", "quadrupole_coupling_size_MHz": 1.97, "highest_NQR_line_MHz": 0.579}, "O3": {"Vzz_1e21_V_per_m2": -3.27, "asymmetry": 0.21, "isotope": "17O", "quadrupole_coupling_size_MHz": 2.02, "highest_NQR_line_MHz": 0.602}, "O4": {"Vzz_1e21_V_per_m2": -3.33, "asymmetry": 0.11, "isotope": "17O", "quadrupole_coupling_size_MHz": 2.06, "highest_NQR_line_MHz": 0.618}}}, "structure": {"cell": {"a": 8.539, "b": 10.098, "c": 5.384}, "sites": [["Mn", "4a", 0, 0.0455, 0], ["Mn", "8b", 0.2032, 0.3765, 0.0528], ["V", "4a", 0, 0.3324, 0.5713], ["O", "4a", 0, 0.263, 0.8683], ["O", "4a", 0, 0.4996, 0.1143], ["O", "8b", 0.1505, 0.0083, 0.2565], ["O", "8b", 0.163, 0.2826, 0.4129]], "relaxed_in": "r²SCAN+U (U = 1.7 eV on Mn and 1 eV on V)", "starting_structure": "a calculated one from the Alexandria database"}, "ground_state": {"method": "r²SCAN+U", "program": "dft", "energy_above_hull_meV_per_atom": 44, "magnetic_order": "antiferromagnetic"}, "notes_on_the_results": {"notes": ["By Löwdin's projections, V's d orbitals hold 3.28 electrons, and dxy + dx²−y² − (dxz + dyz)/2 − dz² is +0.06, with z along the axis of Vzz. These counts move charge from anions to cations, so they compare only between sites with like neighbours, and to about 0.03 electron. A positive imbalance makes Vzz more positive, but uneven p orbitals, which aren't counted, often outweigh it.", "The remaining notes are on the crystal's structure and ground state.", "The electrons with a U may settle in several states, and this is the lowest that a search found in this cell."]}, "run_times": {"this_property": ["r²SCAN+U single point with electric field gradients (20 atoms, 180 k-points, spin-polarised): 48 s on 16 vCPUs (AMD EPYC).", "r²SCAN+U single point (20 atoms, 180 k-points, spin-polarised): 63 s on 16 vCPUs (AMD EPYC).", "Together these used 30 vCPU-minutes."]}}